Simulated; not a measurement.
{"property": "core-level binding energies and their shifts (XPS)", "surface": "bare GaN(10-10)", "species": "Mo(CO)6 (hexacarbonylmolybdenum), adsorbed whole. 1 of its C is bonded to 1 N of the surface; 1 of its O is bonded to 1 Ga of the surface; its Mo is bonded to 1 Ga of the surface.", "structure_from": "r²SCAN+rVV10 in our DFT code relaxed it, after a search with a learned potential. It's the lowest structure found in which the adsorbate stays whole, and its reactions, which may lead lower, weren't searched for. In that functional it lies at -2.19 eV from the clean slab and the free adsorbate.", "series": ["Core levels after adsorption of compounds of Mo on bare GaN(10-10), changing the ligands", "Core levels after adsorption of Mo(CO)6 on the bare nonpolar faces of hexagonal semiconductors, changing the compound"], "slab": "The slab was cut from the bulk crystal, with 4 bilayers and a bare, relaxed back. The lowest 2 are held. Here its cell has 48 Ga, 48 N, Mo, 6 C and 6 O in all, on 0.99 nm², which makes 1.01 of the added species per nm².", "definition": "A binding energy is the energy that takes one electron out of that atom's core shell, with the other electrons relaxed and the nuclei held, as in the main line of an X-ray photoelectron spectrum (XPS). It counts from the clean face's vacuum level, with the substrate's own lines held where they are on the clean face, as spectra are aligned in practice. A measured spectrum counts from the sample's Fermi level, and so lies several eV lower, so it's the distances between the lines here, the substrate's included, that compare with one. A shift is this line less the other, so that a positive one is a higher binding energy. Its initial-state part is the change in the depth of the shell's Kohn–Sham level without a hole, and its final-state part is the rest, which is negative where the hole is better screened. Satellites, multiplets and vibrations are left out.", "method": "Plane-wave PAW DFT in VASP 6.6.1, in r²SCAN, HSE06 and PBEsol, all on that one structure, with a cutoff of 450 eV, real-space projectors, Gaussian smearing of 0.05 eV, the Γ point, and the Coulomb kernel cut off across the vacuum. The PAW files are Ga_d, N_GW, Mo_sv, C and O. Each energy is the difference of two self-consistent total energies, with and without the hole (ΔSCF). The hole is spherical and has no spin, and the rest of the core is frozen. The runs have no spin. The electron leaves the slab. Our own classical correction turns the thin slab, with a hole in every cell, into a thick solid with one hole. It treats the hole as a charge in a layered dielectric (after Komsa and Pasquarello, Phys. Rev. Lett. 110, 095505, 2013), whose permittivity is the slab's own answer to a field in r²SCAN. With a hole the bands' fillings are held, with few or no empty bands, so VASP's warnings of too few bands and of their order are expected. The energy is minimised until a step gains under 3 meV, or for at most 16 steps (twice, if those still gain over 30), in PBEsol from the ground state's orbitals, and then in each other functional from the last one's. That aims at the state which grows out of the ground state, though where the hole pulls an empty level down, electrons can drift into it. Charges are Bader's, from critic2, and count the hole's own. They're only a rough guide to a shift, since a hole makes its atom's basin swell, and the border between two atoms of one element moves easily. So a species' gain of Bader electrons overstates what the hole draws from the slab, most of all where its atom is bonded to the surface. A bond here is a distance within about 0.4 Å of the sum of two covalent radii.", "scale": "", "known_errors": "Our lab check was on OH, water and small molecules on oxides, half of them on TiO₂. r²SCAN missed 14 measured shifts between two lines of one element in one sample by 0.30 eV on average, or 11% of their mean size (HSE06 by 0.31 eV and PBEsol by 0.29 eV), and by 1.1 at most, and had the right sign in 14 of the 14 of 0.2 eV or more. It missed 4 distances between lines of unlike elements by 0.34 eV on average, or 0.16% (HSE06 by 0.26 eV and PBEsol by 0.53 eV), and by 0.5 at most. That met our own marks. It had no case like this one, with such a species on this sort of substrate, so these values' errors may be larger. A transition metal's own line in a compound is less sure: r²SCAN missed 6 measured shifts of Ti, Cr, Fe and Co between gases by 0.45 eV on average, or 18% (HSE06 by 0.30 eV). The scale of Mo and Ga is set in a metallic crystal, and carries over to other materials less well. On such scales r²SCAN's binding energies of gases were off from measurements by -0.1 to +0.1 eV for Sn, -1.2 to -0.3 eV for Ti, -1.1 to -0.3 eV for Cr, +0.3 to +0.4 eV for Fe and +0.2 to +0.9 eV for Co (at most 0.3%), and no other element was tested. A distance between such a line and another element's has that error too, and shifts between like compounds should be surer. On the molecules by which we chose the PAW files, r²SCAN's shifts differed on average from those of all-electron PySCF, whose whole core relaxes, by 0.17 eV for Mo (3%; 4 molecules; 0.04 eV in the final-state part alone), 0.03 eV for O (2%; 8 molecules; 0.05 eV in the final-state part alone), 0.05 eV for C (1%; 10 molecules; 0.03 eV in the final-state part alone), 0.04 eV for Ga (2%; 4 molecules; 0.29 eV in the final-state part alone) and 0.04 eV for N (1%; 8 molecules; 0.02 eV in the final-state part alone). In tests on a few insulators and semiconductors, a line moved by 0.03 eV on average and 0.16 at most with the holes twice as far apart, at the same coverage (21 holes, in PBEsol); by 0.03 eV on average and 0.10 at most with a thicker slab (9 holes, in PBEsol); by 0.01 eV on average and 0.08 at most with a finer k-mesh (15 holes, in PBEsol); by 0.03 eV on average and 0.13 at most with a cutoff of 600 eV and exact projectors (9 holes, in r²SCAN). Between our thin slabs of one compound, the distance of the substrate's own lines from each other varies by up to about 0.4 eV (0.7 in SrTiO₃). No shift of a surface species from a free molecule was checked against measurements, and such a one also has the error of the face's vacuum level. The lines are for this coverage, and include the field of the species in the other cells. In three PBEsol tests outside metals, a quarter of the coverage moved a line by 0.14 to 0.37 eV, or 14 to 27% of the species' change to the vacuum level. A line also depends on its structure: bonds 0.02 Å shorter moved one molecule's Hf 4f by 0.22 eV.", "substrate": {"about": "Its own lines are of a hole on one atom near the clean slab's middle, which is only 5 Å under its outermost atoms, moved by their initial-state shifts to the mean of that element's atoms there.", "binding_energy_eV": {"Ga 2p3/2": {"r²SCAN": 1121.56, "HSE06": 1121.52, "PBEsol": 1121.49}, "N 1s": {"r²SCAN": 401.79, "HSE06": 401.79, "PBEsol": 402.08}}, "electronic_permittivity_in_the_slab's_middle_in_r²SCAN": 5.9, "change_of_the_vacuum_level_from_the_clean_face's_in_r²SCAN_eV": -0.29}, "lines": [{"line": "Mo 3d5/2", "atom": "Mo1", "which_is": "Mo in Mo(CO)6, bonded to 6 C, and to Ga of the surface", "atoms_like_it_with_itself": 1, "bond_lengths_ang": {"C": [2.0, 2.0, 2.04, 2.09, 2.1, 2.27], "surface Ga": [2.96]}, "height_over_the_clean_face's_outermost_heavy_atom_ang": 2.8, "binding_energy_eV": {"r²SCAN": 233.96, "HSE06": 234.05, "PBEsol": 233.84}, "shifts": [{"from": "free Mo(CO)6's Mo bonded to 6 C", "eV": {"r²SCAN": -0.89, "HSE06": -0.79, "PBEsol": -0.96}, "initial-state_part_in_r²SCAN_eV": 0.58, "final-state_part_in_r²SCAN_eV": -1.47}], "in_r²SCAN": {"bader_charge_without_and_with_the_hole_e": [1.36, 1.04], "species'_gain_of_bader_electrons_with_the_hole": 0.32, "correction_for_the_hole's_images_already_included_eV": 3.68}}, {"line": "O 1s", "atom": "O2", "which_is": "O in Mo(CO)6, bonded to C, and to Ga of the surface", "atoms_like_it_with_itself": 1, "bond_lengths_ang": {"C": [1.27], "surface Ga": [2.05]}, "height_over_the_clean_face's_outermost_heavy_atom_ang": 1.4, "binding_energy_eV": {"r²SCAN": 536.89, "HSE06": 536.82, "PBEsol": 536.97}, "shifts": [{"from": "free Mo(CO)6's O bonded to C", "eV": {"r²SCAN": -2.9, "HSE06": -2.98, "PBEsol": -2.82}, "initial-state_part_in_r²SCAN_eV": -1.32, "final-state_part_in_r²SCAN_eV": -1.58}], "in_r²SCAN": {"bader_charge_without_and_with_the_hole_e": [-1.23, -0.75], "species'_gain_of_bader_electrons_with_the_hole": 0.36, "correction_for_the_hole's_images_already_included_eV": 3.49}}, {"line": "C 1s", "atom": "C3", "which_is": "C in Mo(CO)6, bonded to O and Mo, and to N of the surface", "atoms_like_it_with_itself": 1, "bond_lengths_ang": {"O": [1.27], "Mo": [2.27], "surface N": [1.38]}, "height_over_the_clean_face's_outermost_heavy_atom_ang": 1.2, "doubt": "Its energy was slow to settle, probably as electrons drifted into a level that the hole pulls down. So every functional's value may include some or all of that transfer, and a measured line may be split, or lie higher. ", "binding_energy_eV": {"r²SCAN": 291.73, "HSE06": 292.02, "PBEsol": 291.78}, "shifts": [{"from": "free Mo(CO)6's C bonded to O and Mo", "eV": {"r²SCAN": -1.67, "HSE06": -1.75, "PBEsol": -1.62}, "initial-state_part_in_r²SCAN_eV": 0.34, "final-state_part_in_r²SCAN_eV": -2.01}], "in_r²SCAN": {"bader_charge_without_and_with_the_hole_e": [1.06, 0.14], "species'_gain_of_bader_electrons_with_the_hole": 0.93, "correction_for_the_hole's_images_already_included_eV": 3.5}}, {"line": "O 1s", "atom": "O4", "which_is": "O in Mo(CO)6, bonded to C", "atoms_like_it_with_itself": 5, "bond_lengths_ang": {"C": [1.17]}, "height_over_the_clean_face's_outermost_heavy_atom_ang": 2.0, "binding_energy_eV": {"r²SCAN": 538.54, "HSE06": 538.54, "PBEsol": 538.53}, "shifts": [{"from": "free Mo(CO)6's O bonded to C", "eV": {"r²SCAN": -1.24, "HSE06": -1.26, "PBEsol": -1.27}, "initial-state_part_in_r²SCAN_eV": 0.35, "final-state_part_in_r²SCAN_eV": -1.59}], "in_r²SCAN": {"bader_charge_without_and_with_the_hole_e": [-1.2, -0.74], "species'_gain_of_bader_electrons_with_the_hole": 0.27, "range_of_the_like_atoms'_initial-state_shifts_from_this_one_eV": [-0.18, 0.37], "correction_for_the_hole's_images_already_included_eV": 3.64}}, {"line": "C 1s", "atom": "C5", "which_is": "C in Mo(CO)6, bonded to O and Mo", "atoms_like_it_with_itself": 5, "bond_lengths_ang": {"O": [1.17], "Mo": [2.0]}, "height_over_the_clean_face's_outermost_heavy_atom_ang": 2.2, "doubt": "Its energy was slow to settle, probably as electrons drifted into a level that the hole pulls down. So every functional's value may include some or all of that transfer, and a measured line may be split, or lie higher. ", "binding_energy_eV": {"r²SCAN": 292.0, "HSE06": 292.41, "PBEsol": 291.99}, "shifts": [{"from": "free Mo(CO)6's C bonded to O and Mo", "eV": {"r²SCAN": -1.4, "HSE06": -1.36, "PBEsol": -1.41}, "initial-state_part_in_r²SCAN_eV": 0.52, "final-state_part_in_r²SCAN_eV": -1.92}], "in_r²SCAN": {"bader_charge_without_and_with_the_hole_e": [0.74, 0.15], "species'_gain_of_bader_electrons_with_the_hole": 0.36, "range_of_the_like_atoms'_initial-state_shifts_from_this_one_eV": [-0.24, 0.13], "correction_for_the_hole's_images_already_included_eV": 3.64}}, {"line": "Ga 2p3/2", "atom": "Ga6", "which_is": "surface Ga bonded to 3 N, and to Mo of the species", "atoms_like_it_with_itself": 1, "bond_lengths_ang": {"N": [1.91, 1.91, 1.96], "species Mo": [2.96]}, "height_over_the_clean_face's_outermost_heavy_atom_ang": 0.0, "binding_energy_eV": {"r²SCAN": 1122.53, "HSE06": 1122.57, "PBEsol": 1122.41}, "shifts": [{"from": "the substrate's own line", "eV": {"r²SCAN": 0.97, "HSE06": 1.05, "PBEsol": 0.92}, "initial-state_part_in_r²SCAN_eV": 1.18, "final-state_part_in_r²SCAN_eV": -0.21}], "in_r²SCAN": {"bader_charge_without_and_with_the_hole_e": [1.48, 1.6], "correction_for_the_hole's_images_already_included_eV": 3.44}}, {"line": "N 1s", "atom": "N7", "which_is": "surface N bonded to 3 Ga, and to C of the species", "atoms_like_it_with_itself": 1, "bond_lengths_ang": {"Ga": [1.96, 2.0, 2.0], "species C": [1.38]}, "height_over_the_clean_face's_outermost_heavy_atom_ang": -0.1, "binding_energy_eV": {"r²SCAN": 402.89, "HSE06": 402.9, "PBEsol": 403.12}, "shifts": [{"from": "the substrate's own line", "eV": {"r²SCAN": 1.1, "HSE06": 1.11, "PBEsol": 1.04}, "initial-state_part_in_r²SCAN_eV": 0.81, "final-state_part_in_r²SCAN_eV": 0.29}], "in_r²SCAN": {"bader_charge_without_and_with_the_hole_e": [-1.5, -1.32], "correction_for_the_hole's_images_already_included_eV": 3.43}}, {"line": "Ga 2p3/2", "atom": "Ga8", "which_is": "surface Ga bonded to 3 N, and to O of the species", "atoms_like_it_with_itself": 1, "bond_lengths_ang": {"N": [1.86, 1.94, 1.94], "species O": [2.05]}, "height_over_the_clean_face's_outermost_heavy_atom_ang": -0.1, "binding_energy_eV": {"r²SCAN": 1121.99, "HSE06": 1122.0, "PBEsol": 1121.89}, "shifts": [{"from": "the substrate's own line", "eV": {"r²SCAN": 0.43, "HSE06": 0.48, "PBEsol": 0.39}, "initial-state_part_in_r²SCAN_eV": 0.25, "final-state_part_in_r²SCAN_eV": 0.18}], "in_r²SCAN": {"bader_charge_without_and_with_the_hole_e": [1.65, 1.95], "correction_for_the_hole's_images_already_included_eV": 3.34}}], "agreement_of_the_functionals": {"shifts_whose_sign_they_agree_on": 8, "shifts_whose_sign_they_disagree_on": 0, "their_mean_span": "0.10 eV, or 8% of the shifts' mean size"}, "clean_face's_top_atoms'_binding_energies_in_r²SCAN_eV": ["N bonded to 3 Ga, 0.0 Å deep: 400.98", "Ga bonded to 3 N, 0.3 Å deep: 1122.21", "Ga bonded to 4 N, 0.8 Å deep: 1121.22", "N bonded to 4 Ga, 0.9 Å deep: 402.21"], "structure": {"about": "In Å, with z along the outward normal. The atoms with lines are numbered, and the rest of the species and the slab's nearest atoms follow.", "cell_ang": [[10.845, 0.0, 0.0], [-4.937, 9.095, 0.0], [0.0, 0.0, 25.0]], "atoms": ["Mo1 0.00 0.00 0.00", "O2 -1.35 2.52 -1.40", "C3 -0.76 1.42 -1.60", "O4 -1.56 -2.60 -0.87", "C5 -0.89 -1.68 -0.60", "Ga6 0.41 -0.73 -2.85", "N7 -0.53 1.00 -2.90", "Ga8 -2.03 3.76 -2.88", "C 1.90 -0.15 -0.59", "O 3.04 -0.09 -0.86", "C 0.55 -1.03 1.67", "O 0.84 -1.59 2.62", "C -1.92 0.46 0.69", "O -2.97 0.74 1.01", "C 0.62 1.86 0.74", "O 0.94 2.89 1.10", "N -2.91 5.39 -2.79", "N -0.61 -2.10 -3.70", "N 2.11 -0.62 -3.69", "N -3.13 2.42 -3.76", "N -0.31 3.96 -3.76", "Ga -2.30 0.70 -3.78", "Ga 0.69 2.33 -3.78", "Ga -2.40 -2.20 -3.03", "Ga 3.17 0.82 -3.03", "Ga -4.61 5.25 -3.60", "Ga -1.88 6.73 -3.60", "N -1.87 0.16 -5.59", "N 0.90 1.67 -5.59", "Ga -3.44 3.04 -5.61", "Ga -0.66 4.55 -5.61", "Ga -0.93 -1.55 -5.59", "Ga 1.83 -0.05 -5.59", "N 2.29 2.42 -2.83", "N -3.26 -0.59 -2.83", "Ga 0.69 5.42 -3.10", "Ga -4.90 2.38 -3.10", "N -5.75 3.96 -2.84", "N -0.17 6.99 -2.84", "N -3.42 -3.64 -3.71"]}, "run_times": ["the ground state of a slab in VASP, in PBEsol and then r²SCAN and then HSE06, with its answer to a field (109 atoms): 2,071 s on 16 vCPUs (AMD EPYC).", "a core hole of a slab in VASP, in PBEsol and then r²SCAN and then HSE06, 8 runs (109 atoms): 1,402 to 2,184 s each on 16 vCPUs (AMD EPYC)."]}